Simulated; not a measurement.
{"fragment": "CCHCC", "formula": "C4H", "face": "CoAl(110)", "about": "Part of a network of reactions for the thermal atomic layer deposition of CoAl on itself. The slab was cut from the crystal at rev-vdW-DF2's lattice (a = 2.839 Å), and is 6.2 Å thick, with its lowest 50% of atoms held and Al and Co outermost. It's the face that NiAl and RhAl have lowest in rev-vdW-DF2, and its surface energy is 5% above that of CoAl's own lowest, (210), at the middle of the film's range of chemical potentials. In rev-vdW-DF2's tests of this slab with Cl, CO and an adatom, a finer k-mesh than the energies' moved an energy of adsorption by up to 0.02 eV (0.8%), a wider cell (where the site was the same) by 0.006 eV (0.3%), and more held layers by 0.04 eV (1.9%), where the percentages are of those energies' mean size. The clean slab has no moment in rev-vdW-DF2, but r²SCAN+rVV10 has a magnetic state that is 41 meV an atom lower, which isn't used.", "method": "Plane-wave PAW DFT. rev-vdW-DF2 made the structures and vibrations, from starts that learned potentials proposed, and r²SCAN+rVV10, optB88-vdW and RPBE are single points on those structures. optB88-vdW is close kin to rev-vdW-DF2, so their agreement shows little, and RPBE has no dispersion, so it binds large fragments too weakly. A star marks what is adsorbed. Each fragment is alone in its cell on a clean face, where a film that grows is crowded and rough. Energies are electronic, with no zero-point energy unless they say so. The slab is Al32Co32, with its lowest 32 atoms held, in a cell of 0.91 nm² by 22.5 Å, with a dipole correction. Its k-mesh is 2×2 shifted for structures and 3×3 shifted for energies, which are extrapolated from a Gaussian smearing of 0.2 eV. Each energy had a search for lower electronic states. rev-vdW-DF2's also tested for a magnet, and the other methods have spin only where it found one. Free molecules and solids were relaxed in rev-vdW-DF2 too, in cells and meshes of their own, and each method has one cutoff for them and the slab. Atoms count as bonded within 1.22 times the sum of their covalent radii plus 0.1 Å, and hollows of different stacking aren't told apart. Wavenumbers are with the slab held still, so by the reduced mass the stretch of a bond to one of its atoms is too low, by up to about half where that atom is much the lighter.", "search": "The learned potential PET-MAD relaxed 112 starts, which were made by docking it at random sites. It then tried 64 changes to the lowest. Another learned potential relaxed 144 more starts. DFT relaxed 5 of the proposed structures.", "known_errors": ["Against 9 binding energies of H, O and small molecules on Ru, Rh and Ir, derived from measurements, the mean absolute error was 0.33 eV (29% of the mean size) in rev-vdW-DF2, 0.49 (43%) in r²SCAN+rVV10, 0.33 (29%) in optB88-vdW and 0.29 (25%) in RPBE. In rev-vdW-DF2, all of them were too strong. RPBE's error is mostly that of NH₃ and two alkanes, which it binds too weakly or not at all. In rev-vdW-DF2, 7 differences between them of over 0.2 eV (0.61 on average) were 25% off, and 100% had the right sign. So rev-vdW-DF2 missed our pass mark (0.2 eV and 25%, with differences under 50% off and 85% right in sign). Trends between faces are barely tested. No measured case had a halogen, a precursor or a large ligand, or was on Mo or a compound.", "A random 75 early fragments were searched again, about three times as hard and from another seed. In rev-vdW-DF2 that found a state over 0.1 eV lower (3% of a mean formation energy) in 6 of them, by at most 0.8 eV. The larger ones among them had had about 50 to 65 starts on PET-MAD, where later ones have 112."], "first_starts_that_became_something_else_on_PET-MAD": {"cyclo[C(C)CCH]*": 4, "CHC(C)C*": 1}, "formation_energy_eV": {"reaction": "4 CH4(g) → CCHCC* + 7.5 H2(g)", "rev-vdW-DF2": 5.43, "r²SCAN+rVV10": 5.92, "optB88-vdW": 5.49, "RPBE": 6.61, "range": "1.18 eV, 20% of their mean size (0.49 eV without RPBE)", "signs": "agree"}, "in_rev-vdW-DF2": {"bonded": "C to 1 Al and 2 Co (×2); C to 1 Co", "bonds_to_the_slab_Å": {"C1–Co(s)": [1.85, 2.12], "C1–Al(s)": [2.21], "C2–Co(s)": [2.19], "C5–Co(s)": [1.79, 2.1], "C5–Al(s)": [2.24]}, "own_bonds_Å": {"C1–C2": 1.29, "C2–C3": 1.4, "C3–H4": 1.09, "C3–C5": 1.39}, "bader_charge_e": -1.69, "bader_charges_e": {"C1": -0.67, "C2": -0.36, "C3": 0.05, "H4": 0.07, "C5": -0.79}, "work_function_eV": {"clean": 5.0, "with_it": 4.74}, "d_band_centre_of_the_bonded_atoms_when_clean_eV": -0.72, "largest_move_of_a_slab_atom_Å": 0.13, "wavenumbers_cm-1": "95 214 240 294 331 388 416 431 546 708 1023 1190 1363 1763 3068", "poses_and_their_eV_above_it_on_the_structures_mesh": [["C to 1 Al and 2 Co (×2); C to 1 Co", 0.0], ["C to 1 Al and 2 Co (×2); C to 1 Al and 1 Co (×2)", 0.33], ["C to 2 Al and 1 Co; C to 2 Al; C to 1 Co; C to 2 Al and 2 Co", 0.38], ["C to 1 Al and 2 Co; C to 1 Al and 1 Co; C to 1 Al; C to 2 Al and 1 Co", 0.53]], "structure_Å": "C1 0.00 0.00 1.24; C2 -0.71 -0.82 1.95; C3 -1.55 -1.84 2.40; H4 -1.90 -2.02 3.41; C5 -1.80 -2.56 1.24; Al(s) -1.57 0.97 0.02; Co(s) 0.92 0.83 -0.13; Co(s) -0.65 -1.47 -0.14; Al(s) -3.23 -1.35 0.00; Co(s) -2.26 -3.64 -0.12"}, "run_times": ["a search for a fragment's poses with the learned potential PET-MAD (69 atoms): 401 s on 16 vCPUs (AMD EPYC).", "relaxations with a learned potential, and not DFT (69 atoms): 21 s on one shared H100.", "rev-vdW-DF2 relaxation of a slab, 6 runs (64 to 69 atoms): 17 to 80 s each on 16 vCPUs (AMD EPYC).", "rev-vdW-DF2 single point on a slab, with a search for lower electronic states, 3 runs (64 to 69 atoms): 11 to 475 s each on 16 vCPUs (AMD EPYC).", "r²SCAN+rVV10 single point on a slab, with a search for lower electronic states, 2 runs (64 to 69 atoms): 62 to 144 s each on 16 vCPUs (AMD EPYC).", "optB88-vdW single point on a slab, with a search for lower electronic states, 2 runs (64 to 69 atoms): 23 to 40 s each on 16 vCPUs (AMD EPYC).", "RPBE single point on a slab, with a search for lower electronic states, 2 runs (64 to 69 atoms): 15 to 35 s each on 16 vCPUs (AMD EPYC).", "rev-vdW-DF2 force constants of an adsorbate by finite differences in the DFT code (69 atoms): 286 s on 16 vCPUs (AMD EPYC)."]}